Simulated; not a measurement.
{"formula": "Mn3SnC", "space_group": "Pm-3m", "property": "relaxed structure and formation energy", "method": {"name": "r²SCAN", "program": "dft", "known_error": "On magnetic metals in our tests, it missed measured formation enthalpies by 0.08 eV per atom and volumes by 2% on average."}, "notes": ["A learned potential took the relaxation's first steps, and DFT finished it. No distortion of lower symmetry was looked for, except any that an order of spins or orbitals brings, so the crystal may be unstable against one.", "The values with spin–orbit coupling rest on a further run, with no atom moved and the spins started along c. All the others leave it out.", "The hull is built from a list of measured and predicted phases of these elements, in the same method. Most of those were relaxed by a learned potential and then loosely by DFT, which in a few left the potential's cell as it was.", "In our tests the cohesive energies of 22 transition metals missed by 0.4 eV per atom on average, and a compound carries its elements' errors in proportion.", "The states at the Fermi level are averaged over about 0.1 eV.", "Our list of phases has no other structure of this formula, so none was compared.", "r²SCAN puts grey tin, the reference for Sn, about 0.1 eV per atom too far below white tin, the metal (against the real difference in Mehl et al., arXiv:2010.07168). So a metal's formation energy can be about 0.1 eV too high for each Sn atom, as our fit to measured intermetallics also finds, with a wide scatter. That changes its energy above the hull only where elemental Sn is a competing phase.", "r²SCAN can give a metal moments that are too large, or that the real one lacks, and can choose the wrong order.", "r²SCAN's large moments on Mn made several metals' volumes over 5% too large in our tests."], "caution": "Some of these results are doubtful; see the notes after them.", "values": {"formation_energy_eV_per_atom": -0.094, "energy_above_hull_meV_per_atom": 0, "cohesive_energy_eV_per_atom": 4.21, "band_gap_eV": 0.0, "states_at_fermi_level_per_eV_per_atom": 0.77, "unenhanced_sommerfeld_coefficient_mJ_per_K2_per_mol_of_atoms": 1.81, "density_g_per_cm3": 7.16, "volume_Å3_per_atom": 13.7, "magnetic_order": "antiferromagnetic", "kind_of_order_is_decided_in_this_method": true, "net_moment_μB_per_formula_unit": 0.0, "formation_energy_with_spin_orbit_eV_per_atom": -0.093, "band_gap_with_spin_orbit_eV": 0.0, "states_at_fermi_level_with_spin_orbit_per_eV_per_atom": 0.76, "dimensions_of_bonding": 3, "is_polar": false, "nearest_neighbours_Å": {"Mn–C": 2.05, "Mn–Sn": 2.89}, "neighbours": {"Mn": "2 C at 2.05 Å (180° apart), 8 Mn at 2.89 Å and 4 Sn at 2.89 Å", "Sn": "12 Mn at 2.89 Å [cuboctahedron]", "C": "6 Mn at 2.05 Å [CMn₆ octahedron]"}, "lowest_mixture_of_other_formulas": [{"formula": "Mn2C", "space_group": "Pnnm", "share_of_atoms": 0.6, "formation_energy_eV_per_atom": -0.077, "structure_is_by_analogy": true}, {"formula": "Mn3Sn2", "space_group": "Pnma", "share_of_atoms": 0.333, "formation_energy_eV_per_atom": -0.062, "structure_is_from": "the Materials Project"}, {"formula": "Sn", "share_of_atoms": 0.067}], "energy_above_that_mixture_meV_per_atom": -27}, "measured": ["The measured ordered moment of its Mn atoms is 2.3 ± 0.1 μB, the larger of two different Mn moments, at 6 K, by neutron diffraction, on a powder (Dias et al., arXiv:1502.04448, 2015). The order that was measured isn't listed here, so this moment says nothing for or against the calculated order.", "The measured Curie temperature is about 279 K, where antiferromagnetic order sets in too, by magnetisation, on a polycrystal (Dias et al., arXiv:1502.04448, 2015).", "The measured Sommerfeld coefficient is about 36.04 mJ/K² per mole of formula units, at low temperatures, from the heat capacity, on a polycrystal (Gangwar et al., arXiv:2406.14242, 2024).", "An ordered moment that is measured by neutrons includes the orbital part, and in an antiferromagnet is lowered by zero-point fluctuations of the spins, while a calculated one is the spin within a sphere.", "Measured: saturation moment per atom 0.42 μB (perovskite, ferromagnetic, per Mn atom).", "Measured: saturation moment per atom 0.234 μB (cubic antiperovskite, powder, 5 K, SQUID magnetization)."], "structure": {"cell": {"a": 4.092}, "sites": [["Mn", "3c", 0, 0.5, 0.5], ["Sn", "1a", 0, 0, 0], ["C", "1b", 0.5, 0.5, 0.5]], "relaxed_in": "r²SCAN", "before_relaxation": {"source": "a calculated one from the Materials Project", "space_group": "Pm-3m", "cell": {"a": 3.893}, "sites": [["Mn", "3c", 0, 0.5, 0.5], ["Sn", "1a", 0, 0, 0], ["C", "1b", 0.5, 0.5, 0.5]]}}, "notes_on_the_results": {"notes": ["The formation energy is relative to antiferromagnetic δ-Mn (lower in r²SCAN than its usual form), grey Sn and graphite.", "The relaxed crystal is itself among the listed phases, one from the Materials Project, and the Materials Project or the COD lists a sample in its space group.", "In its magnetic order, a distortion strains the crystal by up to 2.9%, which is averaged out in the structure that is given."]}, "run_times": {"relaxation_and_ground_state": ["r²SCAN single point, 9 runs (spin-polarised): from 4 s (5 atoms, 256 k-points) to 45 s (10 atoms, 7×7×7 k-mesh, light settings) on 4 vCPUs (AMD EPYC), summing to 1.9 min.", "r²SCAN single point (10 atoms, 9×9×9 k-mesh, spin-polarised): 23 s on 16 vCPUs (AMD EPYC).", "r²SCAN relaxation, 2 runs (5 atoms, spin-polarised): 15 s (9×9×9 k-mesh, 4 steps) and 37 s (686 k-points, 10 steps) on 4 vCPUs (AMD EPYC).", "r²SCAN relaxation, 2 runs (10 atoms, spin-polarised): 50 s (7×7×7 k-mesh, 6 steps) and 56 s (294 k-points, 7 steps) on 16 vCPUs (AMD EPYC).", "r²SCAN single point with band energies (10 atoms, 9×9×9 k-mesh, bands at 189 k-points, spin-polarised): 30 s on 16 vCPUs (AMD EPYC).", "r²SCAN single point with density of states (10 atoms, 5×5×5 k-mesh, 10×10×10 k-mesh for the density of states, spin-polarised): 14 s on 16 vCPUs (AMD EPYC).", "r²SCAN+SOC single point with density of states (10 atoms, 5×5×5 k-mesh, 10×10×10 k-mesh for the density of states): 2.2 min on 16 vCPUs (AMD EPYC).", "Together these used 92 vCPU-minutes."]}}